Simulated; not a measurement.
{"formula": "MgV2O6", "space_group": "Pbcn", "property": "point defect", "of": {"defect": "Yb on Mg's site"}, "method": {"name": "r²SCAN supercell at one k-point, searched from several starting structures in PBEsol, corrected for its size, and set against HSE06's band edges", "program": "VASP 6.6.1, with our DFT code for the band edges and the permittivity, and pydefect 0.10.1 for the correction", "known_error": "Levels of a 4f shell weren't checked against measurement, but in r²SCAN Eu's lay 1.1 and 2.9 eV nearer the valence band, in two crystals, than an empirical model of spectra puts them; formation energies were 0.5 eV off for Schottky and Frenkel pairs, nearly all in halides, and a like calculation of neutral oxygen vacancies was 0.8 eV off."}, "notes": ["Charges from +4 to −2 were calculated, in a supercell of 144 atoms whose images lie 11.1 Å apart. There, at one mean-value k-point, away from Γ, VASP relaxed 22 defect structures with PBEsol, and then, with r²SCAN, the best at each charge that the defect held. A relaxation stops, often at its first step in the second functional, once it is predicted to gain under 4 meV more in the first or 8 meV in the second, and that gain is counted. One that runs out of steps may have up to 50 meV left. The size correction (after Kumagai and Oba) uses a static permittivity of 17 to 29 by axis.", "Each charge's spin was chosen in PBEsol, at a k-point that splits degenerate levels, so a higher one may be the true one. An electron that might trap itself beside it wasn't sought. Only the nearest neighbours are listed, so longer bonds may be left out.", "The remaining notes are on the crystal's structure and ground state.", "A real form can lie above another if it is made at high pressure or temperature. DFT can also misrank two forms, as r²SCAN puts rutile above anatase, and hcp Co above bcc.", "In our tests on thirteen oxides of pentavalent V, the gap in r²SCAN was from 13% narrower than the measured one to 30% wider, and more often wider."], "caution": "Some of these results are doubtful; see the notes after them.", "values": {"stable_charges": null, "transition_levels": null, "formation_energy_with_fermi_level_at_valence_band_top_eV": null, "formation_energy_with_fermi_level_in_mid_gap_eV": null}, "structure": {"cell": {"a": 13.548, "b": 5.57, "c": 4.8}, "sites": [["Mg", "4c", 0, 0.1825, 0.25], ["V", "8d", 0.1624, 0.3154, 0.7452], ["O", "8d", 0.0837, 0.1219, 0.6022], ["O", "8d", 0.0986, 0.401, 0.0476], ["O", "8d", 0.2464, 0.3617, 0.4021]], "relaxed_in": "r²SCAN", "starting_structure": "a calculated one from the Materials Project"}, "ground_state": {"method": "r²SCAN", "program": "our DFT code", "energy_above_hull_meV_per_atom": 21, "magnetic_order": "none"}, "notes_on_the_results": {"notes": ["The band edges are HSE06's, by our DFT code, 3.6 eV apart. Aligned by the mean electrostatic potential, HSE06's valence-band top lies 0.63 eV below r²SCAN's, and its conduction-band bottom 0.49 eV above r²SCAN's, whose gap is 2.45 eV with the supercell's settings. Unless it is said below, a deep level stays put while those edges move, so its depth changes by that edge's shift.", "The defect's levels aren't settled, since at a charge of +2 a run didn't finish or didn't settle.", "The study goes on without counting those runs of the defect, so none of the numbers below is settled. As the Fermi level rises through the gap, the defect's charge goes from +3 to +1, then 0, then −1. (+3/+1) lies 0.23 eV above the valence-band top and 3.33 eV below the conduction-band bottom. It takes more than one electron at once (negative U), and there the charge +2 lies 2.17 eV higher. (+1/0) lies 2.66 eV above the valence-band top and 0.90 eV below the conduction-band bottom. (0/−1) lies 2.87 eV above the valence-band top and 0.69 eV below the conduction-band bottom.", "At a charge of 0, it has 6 O at 2.15 to 2.32 Å, where Mg had 6 O at 2.05 to 2.16 Å. At a charge of −1, with three unpaired electrons and 75% of the atoms' spin on one Yb and two V, it has 6 O at 2.10 to 2.36 Å, where Mg had 6 O at 2.05 to 2.16 Å, and lies 0.3 Å off the site. At a charge of +1, with one unpaired electron and 93% of the atoms' spin on one Yb, it has 6 O at 2.11 to 2.33 Å, where Mg had 6 O at 2.05 to 2.16 Å. At a charge of +3, with one unpaired electron and 92% of the atoms' spin on one Yb, it has 6 O at 2.12 to 2.26 Å, where Mg had 6 O at 2.05 to 2.16 Å, and one O atom has moved 1.1 Å off its site.", "Formation energy, not settled: −0.13 eV with the Fermi level in mid-gap (−2.37 eV at the valence-band top and 0.06 eV at the conduction-band bottom), under the conditions of growth that favour the defect most, with chemical potentials, counted from the elements at 0 K, of −7.50 eV for Yb and −5.26 eV for Mg, in equilibrium with solid Mg₂V₂O₇ from the Materials Project, solid V₆O₁₃ from the Materials Project and solid YbVO₄ from the Materials Project. Where the energy is below zero, the defect would form until it had moved the Fermi level. These energies put the crystal 8 meV per atom above its competing phases of other formulas, which is within the functional's error, so it is taken as level with them, which narrows the chemical potentials' range or fixes them.", "At a charge of 0 the defect can capture a hole from the valence-band top, which frees 2.66 eV. Its luminescence isn't settled, since its levels aren't, so these numbers are only for information. The atoms then move, by 1.0 amu^½ Å in mass-weighted distance, and give 0.30 eV to phonons, so the emission peaks at 2.36 eV. Of that relaxation, 0.19 eV is the correction for the cell's size, mostly for the ions' polarisation beyond it. The motion and its forces are only those within the cell. By the forces that set off that motion, the phonons' mean energy is 87 meV, and so the Huang–Rhys factor is 3.5. That makes the band 0.38 eV wide at half its height in the cold, and 0.39 eV at 300 K. The two states' parabolas cross 4.6 eV up, which is the classical barrier to capture without light. Any error in HSE06's gap passes into these energies.", "At a charge of +2 at least one starting structure didn't settle, or rearranged the whole cell, and is left out. Where Yb has a partly filled d or f shell, its levels are less sure, since r²SCAN misplaces such a shell. Spin–orbit coupling is left out, though it is strong in the f shell of Yb. That near the valence-band top, and at so high a charge, (+3/+1) may not lie in the gap at all, given the error of the correction for the cell's size.", "The remaining notes are on the crystal's structure and ground state.", "The crystal lies 21 meV per atom above another structure of this formula, one built by analogy with a form of NiV₂O₆, in space group C2/c.", "Another structure of this formula, a measured one (COD 1522587) in space group C2/m, lies 8 meV per atom below the crystal."]}, "run_times": {"this_property": ["Our DFT code, r²SCAN single point (36 atoms, 24 k-points): 20 s on 4 vCPUs (AMD EPYC).", "Our DFT code, HSE06 single point with band energies (36 atoms, 24 k-points, bands at 2 k-points): 2.7 min on 16 vCPUs (AMD EPYC).", "Our DFT code, r²SCAN single point with band energies (36 atoms, 64 k-points, bands at 4 k-points): 12 s on 16 vCPUs (AMD EPYC).", "Our DFT code, r²SCAN DFPT Γ-point phonons, permittivity and Born charges with their ground state (36 atoms, 40 k-points, further k-points of its own for the field's response): 2.1 min on 16 vCPUs (AMD EPYC).", "pydefect, finite-size charge corrections, 25 runs: 2 to 5 s each on 4 vCPUs, summing to 71 s.", "Its runs, timed or not, include those on the perfect crystal, and any on an element, but not those behind its hull of competing phases."]}}